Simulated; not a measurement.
{"formula": "Y2IrCu", "space_group": "Fm-3m", "property": "Mössbauer parameters", "of": {"nucleus": "193Ir"}, "method": {"name": "r²SCAN", "program": "dft", "known_error": "In our tests its isomer shifts missed 7 measured ones by 0.12 mm/s on average, of a range of 2.5, but none was in an alloy."}, "notes": ["The parameters are for atoms at rest. They are calculated with harder PAW data than usual. Velocities are for the γ ray of 73 keV.", "The isomer shift is against Ir metal, from the density at the nucleus by a straight line that is fitted to the measured shifts of 7 sites. So few sites make the known error itself unsure, and five of them are complex ions, which we calculated in salts of our own choice.", "The values leave out spin–orbit coupling."], "caution": "The crystal's structure or ground state is in some doubt; see the notes after the results.", "structure": {"cell": {"a": 6.867}, "sites": [["Y", "8c", 0.25, 0.25, 0.25], ["Ir", "4a", 0, 0, 0], ["Cu", "4b", 0.5, 0.5, 0.5]], "relaxed_in": "r²SCAN", "starting_structure": "a calculated one from the Materials Project"}, "values": {"sites": {"Ir": {"isomer_shift_mm_per_s": 2.05, "quadrupole_splitting_mm_per_s": 0}}}, "ground_state": {"method": "r²SCAN", "program": "dft", "energy_above_hull_meV_per_atom": 31, "magnetic_order": "none"}, "notes_on_the_results": {"notes": ["By Löwdin's projections, Ir's d orbitals hold 8.17 electrons. These counts move charge from anions to cations, so they compare only between sites with like neighbours, and to about 0.03 electron.", "The remaining notes are on the crystal's structure and ground state.", "The crystal lies 31 meV per atom above another structure of this formula, one from Alexandria in space group P2_1/m."]}, "run_times": {"this_property": ["r²SCAN single point with electric field gradients, 2 runs (4 atoms, 800 eV cutoff): 27 s (17×17×17 k-mesh) and 60 s (23×23×23 k-mesh) on 4 vCPUs (AMD EPYC).", "r²SCAN single point (4 atoms, 14×14×14 k-mesh): 15 s on 4 vCPUs (Intel Xeon).", "Together these used 6.8 vCPU-minutes."]}}